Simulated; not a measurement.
{"formula": "La12Co5Rh", "space_group": "C2/m", "property": "magnetic ground state among collinear orders", "method": {"name": "r²SCAN+rVV10", "program": "dft", "known_error": "On metals of V to Ni other than oxides and halides in our tests, it told rightly whether a magnet has a net moment or is an antiferromagnet in 82 of 96, made strong magnets' net moments 14% too large on average, and gave moments to 13 of 22 that have no magnetic order. Its competing phases and elements may have used any of our builds. Put on one zero, their energies agreed within 0.13 meV per atom in nine of ten, but about one magnetic run in fifty ended in another state."}, "notes": ["The moments are spins alone, and a site's is that within a sphere whose radius is about 0.4 of its atom's shortest bond.", "A label such as Co3 counts that element's sites, in the structure's order.", "The polarisation is averaged over about 0.1 eV.", "r²SCAN puts the magnetic metals Cr, Fe and Co too low in energy beside many of their compounds, so one that has been made can seem unstable, most of all where that element is among its competing phases."], "caution": "Some of these results are doubtful; see the notes after them.", "structure": {"cell": {"a": 7.079, "b": 12.258, "c": 12.724, "beta": 100.26}, "sites": [["La", "4i", 0.119, 0, 0.3819], ["La", "4i", 0.3006, 0, 0.8857], ["La", "8j", 0.1338, 0.3283, 0.382], ["La", "8j", 0.202, 0.1656, 0.1127], ["Co", "2a", 0, 0, 0], ["Co", "4g", 0, 0.3339, 0], ["Co", "4h", 0, 0.1667, 0.5], ["Rh", "2d", 0, 0.5, 0.5]], "relaxed_in": "r²SCAN+rVV10", "starting_structure": "a calculated one from the Alexandria database"}, "values": {"magnetic_order": "ferromagnetic", "kind_of_order_is_decided_in_this_method": true, "net_moment_μB_per_formula_unit": 0.96, "magnetisation_T": 0.021, "site_moments_μB": {"Co3": 0.07}, "spin_polarisation_at_fermi_level_percent": 9, "list_of_orders": [{"order": "parallel spins", "energy_meV_per_magnetic_atom": 0}, {"order": "no moments", "energy_meV_per_magnetic_atom": 5.8}]}, "ground_state": {"method": "r²SCAN+rVV10", "program": "dft", "energy_above_hull_meV_per_atom": 116}, "notes_on_the_results": {"notes": ["By their coarse meshes of k-points, the list's energies can be several meV off.", "DFT often gives a metal weak moments that the real one lacks, so this one's may not be real.", "This is the lowest state found from 11 collinear starts. The list's distances and energies, per magnetic atom, are from rougher runs with fewer k-points, on the structure relaxed from parallel spins. With the full k-points, and relaxed only where that promised a gain, the best other state lies 5.1 meV per magnetic atom higher. Most of the moment lies outside the spheres of the atoms that count as magnetic, so these energies aren't couplings between those atoms' spins. The atoms that count as magnetic here are 2/5 of the Co."]}}